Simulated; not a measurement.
{"formula": "Rb5KI6", "space_group": "C2/m", "property": "Bader charges", "method": {"name": "r²SCAN+rVV10, with Bader's analysis of the density", "program": "our DFT code", "known_error": "In our tests on over 100 crystals, our DFT code's and VASP's mean charges of an element differed by 0.01 e in the median, and by about 0.3 e at most, in perchlorates, where our DFT code's match a calculation with all the electrons."}, "notes": ["A Bader charge is not an oxidation state: in a salt it's usually smaller, and in an alloy it also counts how the atoms share the space.", "Our own script averages the atoms' charges, and gives any maximum of the density on a bond between two like atoms of a non-metal or metalloid to those atoms.", "The values leave out spin–orbit coupling.", "The remaining notes are on the crystal's structure and ground state.", "The gap of a halide in r²SCAN+rVV10 is typically 25 to 35% too narrow, by our tests.", "With spin–orbit coupling a gap in r²SCAN+rVV10 is usually too narrow, so it needn't be nearer the real one than the gap without."], "structure": {"cell": {"a": 8.884, "b": 15.39, "c": 8.885, "beta": 109.5}, "sites": [["Rb", "2a", 0, 0, 0], ["Rb", "4g", 0, 0.3313, 0], ["Rb", "4h", 0, 0.1662, 0.5], ["K", "2d", 0, 0.5, 0.5], ["I", "4i", 0.2561, 0, 0.7469], ["I", "8j", 0.2451, 0.3367, 0.7456]], "relaxed_in": "r²SCAN+rVV10", "starting_structure": "a calculated one from the Alexandria database"}, "values": {"mean_charges_e": {"Rb": 0.82, "K": 0.84, "I": -0.82}, "mean_basin_volumes_Å3": {"Rb": 30.6, "K": 23.8, "I": 64.4}}, "ground_state": {"method": "r²SCAN+rVV10", "program": "our DFT code", "energy_above_hull_meV_per_atom": 1, "magnetic_order": "none"}, "run_times": {"this_property": ["Our DFT code, r²SCAN+rVV10 single point with Bader charges (12 atoms, 80 k-points): 23 s on 16 vCPUs (Intel Xeon)."]}}